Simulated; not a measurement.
{"formula": "NaCuSe", "space_group": "P4/nmm", "property": "spin–orbit splittings at the band edges", "method": {"name": "r²SCAN with spin–orbit coupling", "program": "dft", "known_error": "In our tests on 11 semiconductors with no atom heavier than tellurium, r²SCAN's split-off energies were typically 5% under the measured ones (in Carrier and Wei, arXiv:cond-mat/0403409), while its gaps are usually too narrow, and its spin splittings have had only one test against measurement (Sakano et al., arXiv:1205.3005)."}, "notes": ["The bands, and so the gap, were made self-consistent with spin–orbit coupling, with no atom moved.", "The crystal has an inversion, which with time reversal keeps every level twofold, so no band's spins are split.", "The remaining notes are on the crystal's structure and ground state.", "A real form can lie above another if it is made at high pressure or temperature. DFT can also misrank two forms, as r²SCAN puts rutile above anatase, and hcp Co above bcc.", "r²SCAN puts Cu's and Ag's filled d levels too high, so such a compound's gap is typically 0.6 to 1.1 eV too narrow, and can close."], "caution": "The crystal's structure or ground state is in some doubt; see the notes after the results.", "values": {"r²SCAN_gap_without_the_coupling_eV": 0.57, "r²SCAN_gap_with_the_coupling_eV": 0.52, "valence_top_at": "Γ", "conduction_bottom_at": "Γ", "valence_spin_splitting_meV": 0, "valence_spin_splitting_coefficient_α_eV_Å": 0, "conduction_spin_splitting_meV": 0, "conduction_spin_splitting_coefficient_α_eV_Å": 0}, "structure": {"origin_choice": 2, "cell": {"a": 4.053, "c": 6.826}, "sites": [["Na", "2c", 0.25, 0.25, 0.338], ["Cu", "2a", 0.75, 0.25, 0], ["Se", "2c", 0.25, 0.25, 0.7772]], "relaxed_in": "r²SCAN", "starting_structure": "a measured one from the Crystallography Open Database"}, "ground_state": {"method": "r²SCAN", "program": "dft", "energy_above_hull_meV_per_atom": 41, "magnetic_order": "none"}, "notes_on_the_results": {"notes": ["Without the coupling, neither edge is a threefold level that lies clear of the other bands, so no split-off energy is given.", "The remaining notes are on the crystal's structure and ground state.", "Another structure of this formula, one built by analogy with a form of KCuSe, in space group P6_3/mmc, lies 16 meV per atom below the crystal."]}, "run_times": {"this_property": ["r²SCAN+SOC single point with band energies (6 atoms, 128 k-points, with a search for the band edges over many further k-points): 6 s on 16 vCPUs (AMD EPYC)."]}}